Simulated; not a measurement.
{"formula": "Ag3SbO4", "space_group": "P4_122", "property": "surface energy and band edges", "of": {"face": "(1 1 0)", "termination": "AgO, with SbO2 at 0.19 Å beneath it as cut"}, "method": {"name": "r²SCAN on a slab, with HSE06 for the band edges that are marked so", "program": "dft", "known_error": "In our tests on ten faces, ionisation energies were on average 0.4 eV off in HSE06 and 0.8 in r²SCAN, and up to 1.1 and 1.7 too low (MgO), and seven faces' affinities 0.3 and 0.4 eV off on average, and up to 0.9 and 1.2; the surface energy is untested."}, "notes": ["The cut breaks 11.3 Ag–Ag (2.85 to 3.17 Å), 9.1 Ag–O (2.28 to 2.66 Å) and 4.5 Sb–O (2.03 Å) bonds per nm², for the two new faces together.", "The slab is bare and stoichiometric. A learned potential (PET-OMat) chose its cut and starting positions, from which r²SCAN relaxed it, with its middle held. A reconstruction may have been missed.", "The values leave out spin–orbit coupling.", "The remaining notes are on the crystal's structure and ground state.", "r²SCAN puts Cu's and Ag's filled d levels too high, so such a compound's gap is typically 0.8 to 1.5 eV too narrow, and can close."], "caution": "Some of these results are doubtful; see the notes after them.", "values": {"surface_energy_J_per_m2": 0.68, "ionisation_energy_eV": 5.61, "electron_affinity_eV": 5.35, "ionisation_energy_hse06_eV": 6.22, "electron_affinity_hse06_eV": 5.15, "gap_at_face_eV": 0.25, "tensile_surface_stress_averaged_over_directions_N_per_m": 0.1, "outer_atoms_move_out_from_slab_middle_A": {"O": 1.05, "Ag": -0.5}}, "structure": {"cell": {"a": 7.15, "c": 8.735}, "sites": [["Ag", "4a", 0, 0.1804, 0], ["Ag", "4a", 0, 0.7374, 0], ["Ag", "4b", 0.5, 0.7992, 0], ["Sb", "4b", 0.5, 0.2791, 0], ["O", "8d", 0.0866, 0.3047, 0.7337], ["O", "8d", 0.3042, 0.4842, 0.9799]], "relaxed_in": "r²SCAN", "starting_structure": "a calculated one from the Materials Project", "slab": {"atoms": 128, "thickness_A": 20.2, "surface_cell": {"a": 8.73, "b": 10.11, "gamma": 90.0}}}, "ground_state": {"method": "r²SCAN", "program": "dft", "energy_above_hull_meV_per_atom": 6, "magnetic_order": "none"}, "notes_on_the_results": {"notes": ["Relaxing forms new Ag–O bonds of 2.10 Å in place of severed ones.", "It moves Ag atoms by up to 1.3 Å, so the values are of a face that has rearranged, and may no longer end as it was cut.", "Relaxed in a learned potential, the crystal itself gains a little by distorting, which may have lowered this surface energy by up to 0.04 J/m².", "The surface stress isn't converged with thickness: a thinner slab gives 0.3 N/m."]}, "run_times": {"this_property": ["The learned potential PET-OMat, first guess at the structure, which DFT may not use (32 atoms): 12 s on 4 vCPUs (AMD EPYC).", "The learned potential PET-OMat, screening and relaxations of candidate slabs, 4 runs: from 3.4 min (at most 128 atoms, 1 face) to 31 min (at most 128 atoms, 11 faces) on 16 vCPUs (AMD EPYC), summing to 53 min.", "r²SCAN relaxation in a fixed cell, 10 runs (cell with vacuum): from 66 s (64 atoms, 16 k-points, 7 steps) to 5.9 min (96 atoms, 30 k-points, 9 steps) on 16 vCPUs, summing to 26 min.", "r²SCAN single point, 13 runs: from 26 s (64 atoms, 9 k-points, cell with vacuum) to 5.2 min (96 atoms, 56 k-points, cell with vacuum) on 16 vCPUs, summing to 26 min.", "r²SCAN single point, 3 runs (32 atoms): from 57 s (4×4×4 k-mesh) to 2.1 min (84 k-points) on 4 vCPUs (AMD EPYC), summing to 4.5 min.", "r²SCAN single point with band energies, 3 runs (cell with vacuum): from 2.4 min (128 atoms, 12 k-points, bands at 14 k-points) to 10 min (96 atoms, 56 k-points, bands at 16 k-points) on 16 vCPUs, summing to 15 min.", "r²SCAN single point with band energies, 2 runs (32 atoms, bands at 1 k-point): 33 s (32 k-points) and 40 s (54 k-points) on 4 vCPUs (AMD EPYC).", "HSE06 single point (32 atoms, 32 k-points): 69 s on 16 vCPUs (AMD EPYC).", "HSE06 single point, 2 runs (cell with vacuum): 43 min (96 atoms, 4 k-points) and 47 min (64 atoms, 9 k-points) on 32 vCPUs.", "Together these used 81 vCPU-hours.", "These runs were for 4 cuts of its faces together."]}}